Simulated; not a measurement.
{"formula": "RbPb2Br5", "space_group": "I4/mcm", "property": "electric field gradients and quadrupole couplings", "method": {"name": "r²SCAN+rVV10", "program": "dft", "known_error": "In our tests on 74 crystals, 83 quadrupole couplings of various elements lay typically 10% from the measured ones, and within 25% four times in five, though small ones can be far off."}, "notes": ["The gradients are for atoms at rest. Vzz is the tensor's principal value of largest size. A coupling is the size of eQVzz/h, for the isotope's tabulated quadrupole moment Q (Stone, IAEA, INDC(NDS)-0833, 2021). A site's number counts its element's sites in the structure's order.", "Spin–orbit coupling is left out, which can move the gradients at and beside Pb. In our tests it moved some heavy elements' by next to nothing, and Bi's in Bi₂Se₃ by over half.", "We haven't compared a gradient at Pb with measurement, so the known error doesn't cover it.", "The remaining notes are on the crystal's structure and ground state.", "Without spin–orbit coupling, the gap in r²SCAN+rVV10 of a halide of Tl or Pb is typically about 10% too narrow.", "With spin–orbit coupling a gap in r²SCAN+rVV10 is usually too narrow, so it needn't be nearer the real one than the gap without."], "structure": {"cell": {"a": 8.394, "c": 14.41}, "sites": [["Rb", "4a", 0, 0, 0.25], ["Pb", "8h", 0.1633, 0.6633, 0], ["Br", "4c", 0, 0, 0], ["Br", "16l", 0.1549, 0.6549, 0.3629]], "relaxed_in": "r²SCAN+rVV10", "starting_structure": "a measured one from the Crystallography Open Database"}, "values": {"sites": {"Rb": {"Vzz_1e21_V_per_m2": 0.35, "asymmetry": 0.0, "isotope": "87Rb", "quadrupole_coupling_size_MHz": 1.13, "highest_NQR_line_MHz": 0.567}, "Pb": {"Vzz_1e21_V_per_m2": 15.0, "asymmetry": 0.69}, "Br1": {"Vzz_1e21_V_per_m2": -16.1, "asymmetry": 0.0, "Vzz_axis": "along c", "isotope": "79Br", "quadrupole_coupling_size_MHz": 120, "highest_NQR_line_MHz": 60.2}, "Br2": {"Vzz_1e21_V_per_m2": 8.31, "asymmetry": 0.51, "Vzz_axis": "towards a neighbouring Pb", "isotope": "79Br", "quadrupole_coupling_size_MHz": 62.0, "highest_NQR_line_MHz": 32.3}}}, "ground_state": {"method": "r²SCAN+rVV10", "program": "dft", "energy_above_hull_meV_per_atom": 0, "magnetic_order": "none"}, "notes_on_the_results": {"notes": ["By Löwdin's projections, Br1's p orbital along the axis of Vzz holds 1.94 electrons, and the two across it 1.75 each on average; Br2's p orbital along the axis of Vzz holds 1.75 electrons, and the two across it 1.86 each on average. These counts move charge from anions to cations, so they compare only between sites with like neighbours, and to about 0.03 electron. In our tests an imbalance of under 0.2 electron followed the gradient poorly."]}, "run_times": {"this_property": ["r²SCAN+rVV10 single point with electric field gradients (16 atoms, 75 k-points): 18 s on 4 vCPUs (AMD EPYC).", "r²SCAN+rVV10 single point (16 atoms, 75 k-points): 23 s on 4 vCPUs (AMD EPYC).", "Together these used 2.7 vCPU-minutes."]}}